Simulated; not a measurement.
{"formula": "BaVSi2O7", "space_group": "I4/m", "property": "magnetic ground state among collinear orders", "method": {"name": "r²SCAN+U (U = 1 eV on V)", "program": "dft", "known_error": "On oxides and halides with a U in our tests, it told rightly whether a magnet has a net moment or is an antiferromagnet in 158 of 184, missed measured ordered moments by 0.3 μB on average, and gave an order to 10 of 11 that really have none."}, "notes": ["The moments are spins alone, and a site's is that within a sphere whose radius is about 0.4 of its atom's shortest bond.", "A label such as O1 counts that element's sites, in the structure's order.", "A real form can lie above another if it is made at high pressure or temperature. DFT can also misrank two forms, as r²SCAN puts rutile above anatase, and hcp Co above bcc.", "A U can give moments to a compound with one d electron that really has none, as it does the metal SrVO₃, and VO₂, whose ions really pair."], "caution": "Some of these results are doubtful; see the notes after them.", "values": {"magnetic_order": "antiferromagnetic", "kind_of_order_is_decided_in_this_method": true, "net_moment_μB_per_formula_unit": 0.0, "site_moments_μB": {"V": [0.7, -0.7], "O1": [0.1, -0.1]}, "list_of_orders": [{"order": "the ground state's order (spins opposed in all of the V–V pairs at 3.67 Å, all at 5.40 Å and none at 7.06 Å)", "energy_meV_per_magnetic_atom": -1.6}, {"order": "spins opposed in all of the V–V pairs at 3.67 Å, half at 5.40 Å and all at 7.06 Å", "energy_meV_per_magnetic_atom": -1.5}, {"order": "spins opposed in all of the V–V pairs at 3.67 Å, half at 5.40 Å and half at 7.06 Å", "energy_meV_per_magnetic_atom": -1.5}, {"order": "spins opposed in all of the V–V pairs at 3.67 Å, none at 5.40 Å and none at 7.06 Å", "energy_meV_per_magnetic_atom": -1.4}, {"order": "parallel spins", "energy_meV_per_magnetic_atom": 0}]}, "structure": {"cell": {"a": 7.063, "c": 11.456}, "sites": [["Ba", "4d", 0, 0.5, 0.25], ["V", "4e", 0, 0, 0.1602], ["Si", "8h", 0.2586, 0.2917, 0], ["O", "4e", 0, 0, 0.3002], ["O", "8h", 0.2288, 0.5202, 0], ["O", "16i", 0.1624, 0.2139, 0.1183]], "relaxed_in": "r²SCAN+U (U = 1 eV on V)", "starting_structure": "a calculated one from the Materials Project"}, "measured": ["Measurements find no magnetic order, down to 2 K, from the magnetic susceptibility, on a powder (with the V⁴⁺ spins paired into singlets; Vasiliev et al., Physical Review B, 2013)."], "ground_state": {"method": "r²SCAN+U", "program": "dft", "energy_above_hull_meV_per_atom": 10}, "notes_on_the_results": {"notes": ["By their coarse meshes of k-points, the list's energies can be several meV off.", "The crystal lies 10 meV per atom above another structure of this formula, one from the Materials Project in space group Cmcm.", "Spins are opposed in all of the V–V pairs at 3.67 Å. The spins form alternating (001) layers, 2.1 to 3.7 Å apart.", "This is the lowest state found from nine collinear starts. The list's distances and energies, per V, are from rougher runs with fewer k-points, on the structure relaxed from parallel spins. With the full k-points, and relaxed only where that promised a gain, this state lies 1.6 meV per V below parallel spins. The list leaves out further states, from 0.0 up.", "The electrons with a U may settle in several states, and this is the lowest that a search found in this cell."]}}